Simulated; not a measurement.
{"material": "amorphous SiO₂/largely crystalline HfO₂ with an oxide layer of 75% La and 25% Zr", "family": "dipole layers between amorphous silica and largely crystalline hafnia", "design": {"dopant": "La", "codopant": "Zr", "share": 25}, "added_cations_1e14_per_cm2": {"La": 5.44, "Zr": 1.81}, "method": "Learned potentials made this structure. NEP89 quenched the two films, and PET-MAD relaxed them, and then, with every mass set to 25 u, melted the middle of the stack at 5000 K, held it at 3200 K for 4.5 ps, cooled it to 1400 K in 9 ps and then to 100 K, and relaxed it. r²SCAN at 500 eV (PAW, Γ point, dipole correction) then relaxed it for up to 12 steps, towards 0.12 eV/Å. Atoms tagged 0 stayed where the potentials put them, and those tagged 2 moved as one body. The undoped stacks' and crystalline oxides' values were calculated beforehand in the DFT code, with the same PAW files. A threshold shift is the vacuum step of a blank, which is the same stack with a layer of HfO₂, less this stack's.", "check_against_measurements": "This method missed its check: for six elements, differences between mean shifts were 0.32 V off, where 0.25 was allowed and predicting no change gives 0.44. That supports a large change's direction, and not its size. The other quantities are unchecked. No measured shift was compared for Zr.", "limits": "There is no silicon channel, gate metal or fixed charge, and the layer was put at the interface by hand. The potentials have no explicit long-range electrostatics. PET-MAD's energies favour large dipoles more than r²SCAN's do, so it probably exaggerates differences between layers. The slab's free faces can set its gap. The melt's height is fixed by an assumed volume for each oxide, which the added thickness mostly repeats.", "note": "This is one small glass. Its step scatters from glass to glass by 0.6 to 1.2 V, depending on the layer, so only the mean of many is a prediction. A state's shares are as the DFT code divides it among the atoms, and another division would give other shares.", "zero_of_the_shifts": "The blank only adds HfO₂ to HfO₂, which should shift nothing, yet its vacuum step lies 0.26 ± 0.05 V from that of the stack with no layer, for an unknown cause. So the zero of these shifts is unsure by about that much, and those from the blank were mostly more negative than the measured ones.", "threshold_shift_of_all_cells_V": {"mean": -0.582, "standard_error": 0.071, "cells": 128, "mean_from_the_stack_with_no_layer": -0.317}, "r2SCAN": {"vacuum_step_hafnia_less_silica_eV": -1.373, "slab_gap_eV": 3.65, "highest_filled_state_shares": {"Si": 0.02, "O": 0.96, "Hf": 0.01, "La": 0.01, "Zr": 0.01}, "lowest_empty_state_shares": {"Si": 0.0, "O": 0.39, "Hf": 0.61, "La": 0.0, "Zr": 0.0}, "threshold_shift_V": -0.32, "largest_force_left_eV_per_angstrom": 0.878, "dopants": {"La": {"effective_coordination_number": 5.24, "oxygen_bond_angstrom": 2.425, "share_of_its_oxygens_on_Si": 0.44, "share_of_its_oxygens_on_Hf": 0.4}, "Zr": {"effective_coordination_number": 5.49, "oxygen_bond_angstrom": 2.108, "share_of_its_oxygens_on_Si": 0.36, "share_of_its_oxygens_on_Hf": 0.55}}, "Si_O_Si_bridges": 41, "oxygens_on_one_Si": 14, "O_O_bonds": 0}, "structure_from_the_learned_potentials": {"cell_angstrom": [10.5, 10.5, 29.0], "elements": "Si O O O O O Si O O O O O Si Si O Si O O O Si O O O Si O Si Si Si O O Si Si O Si Si Si O O O Si Si O Si O O Si O O O O O Si O Si O O O O Si O Si O Si O O O O O O O O O O O O O O O Hf Hf O O O O O Hf Hf Hf Hf O O O O O O O Hf O Hf Hf O Hf O Hf Hf O O O O O Hf O O O O O O Hf O O O Hf O O Hf Hf O Hf O O Hf O Hf Hf O Hf O O O O O O Hf Hf O La La O La O O La O La O O La O O Zr O Zr O O O", "tags": "110111110011111110000100100001110110001000001000001010101010001011100111111222121221212111212211212222212221112112122112121111122212212211122211111111111111111111111", "positions_angstrom": [[10.217, 1.675, 11.68], [0.841, 5.016, 12.951], [5.498, 1.942, 7.58], [8.417, 7.899, 10.731], [10.436, 0.053, 11.764], [3.781, 7.306, 9.981], [2.469, 6.627, 9.28], [5.25, 5.111, 13.062], [8.62, 5.064, 6.48], [3.021, 6.167, 7.787], [3.459, 0.935, 12.198], [8.707, 1.812, 12.224], [4.9, 8.399, 10.357], [6.846, 5.464, 12.994], [4.648, 5.719, 15.538], [6.297, 8.364, 13.326], [7.266, 5.56, 11.424], [2.45, 4.68, 5.578], [6.457, 4.384, 7.809], [3.416, 8.642, 6.041], [3.221, 0.674, 7.22], [8.26, 5.883, 8.989], [1.993, 8.897, 6.837], [6.089, 3.212, 6.758], [5.276, 8.439, 14.561], [8.752, 9.887, 7.102], [2.376, 6.126, 6.272], [6.188, 8.374, 7.592], [5.011, 3.895, 5.754], [3.92, 1.704, 9.697], [0.794, 6.013, 11.631], [4.452, 0.814, 10.982], [9.232, 0.253, 5.803], [8.44, 6.306, 10.55], [0.993, 1.89, 15.899], [0.744, 7.982, 7.364], [3.233, 3.182, 7.573], [9.786, 8.64, 7.275], [1.208, 7.641, 8.907], [7.53, 5.58, 7.596], [8.826, 3.444, 6.382], [0.48, 1.343, 7.42], [0.002, 1.269, 5.861], [3.533, 9.895, 5.011], [1.885, 5.626, 10.412], [3.462, 3.5, 5.974], [7.404, 2.807, 5.91], [4.726, 8.61, 6.975], [8.807, 0.345, 8.422], [3.287, 2.171, 5.067], [5.597, 8.247, 11.815], [3.953, 1.818, 8.122], [0.849, 3.239, 14.922], [2.821, 0.724, 5.614], [3.088, 3.925, 13.782], [9.991, 2.781, 5.454], [6.031, 0.902, 11.272], [9.069, 2.975, 7.924], [3.972, 5.328, 14.098], [6.768, 6.92, 7.174], [9.789, 1.638, 8.481], [0.836, 6.633, 6.434], [1.504, 3.624, 13.469], [7.237, 9.408, 6.928], [4.063, 9.778, 10.371], [10.225, 1.9, 10.008], [0.952, 2.503, 12.382], [3.229, 7.18, 5.36], [1.272, 0.677, 5.1], [9.85, 5.67, 11.002], [7.424, 8.613, 16.462], [6.075, 8.54, 9.216], [0.871, 2.027, 19.943], [8.892, 5.32, 20.358], [8.828, 3.845, 18.167], [10.046, 5.348, 23.94], [1.989, 5.354, 23.979], [7.557, 3.606, 22.171], [2.322, 1.744, 18.496], [0.841, 0.098, 23.56], [9.091, 6.943, 18.299], [10.083, 3.597, 21.982], [1.99, 8.847, 23.979], [7.287, 5.875, 16.575], [4.791, 5.36, 23.921], [10.194, 0.233, 19.796], [3.421, 8.852, 22.444], [10.009, 3.518, 19.799], [2.331, 5.511, 18.187], [3.988, 8.815, 20.192], [4.792, 1.859, 23.922], [1.463, 10.256, 18.995], [10.083, 7.1, 21.983], [4.832, 7.104, 21.962], [3.893, 6.823, 18.101], [7.78, 1.354, 15.589], [8.674, 5.355, 22.467], [1.556, 7.42, 19.09], [8.674, 1.856, 22.467], [0.841, 7.1, 23.561], [7.559, 7.107, 22.171], [6.082, 0.108, 23.554], [4.791, 8.857, 23.918], [2.835, 8.862, 18.27], [0.843, 3.599, 23.562], [2.303, 0.1, 22.161], [4.831, 3.603, 21.966], [2.959, 6.54, 13.822], [10.135, 7.486, 14.899], [3.567, 5.384, 20.288], [6.084, 3.606, 23.554], [7.705, 4.427, 13.876], [6.413, 7.297, 18.581], [7.231, 5.357, 23.984], [6.064, 1.982, 19.842], [2.306, 3.603, 22.164], [10.046, 8.856, 23.939], [7.957, 8.742, 18.364], [3.216, 3.632, 18.335], [1.993, 1.849, 23.979], [1.89, 8.776, 16.565], [6.084, 7.107, 23.551], [6.114, 3.853, 18.109], [0.789, 5.044, 19.422], [4.901, 6.897, 19.901], [7.453, 5.331, 18.555], [8.862, 1.8, 20.239], [3.422, 1.852, 22.447], [7.234, 1.859, 23.989], [7.555, 0.109, 22.172], [4.878, 3.626, 19.731], [7.231, 8.859, 23.985], [3.422, 5.355, 22.447], [5.012, 0.299, 19.894], [2.303, 7.102, 22.16], [8.673, 8.858, 22.465], [9.259, 8.813, 20.232], [2.515, 1.336, 16.248], [3.57, 1.892, 20.311], [4.83, 0.106, 21.966], [10.051, 1.849, 23.935], [10.082, 0.096, 21.98], [10.298, 6.887, 19.863], [5.683, 7.299, 16.338], [7.357, 9.6, 13.269], [9.005, 9.836, 15.159], [9.247, 5.463, 15.515], [6.131, 5.29, 20.162], [6.714, 1.989, 13.686], [7.118, 6.968, 13.633], [5.066, 0.9, 14.796], [8.056, 10.063, 11.022], [3.837, 0.334, 18.258], [2.006, 9.573, 12.004], [1.467, 5.905, 16.451], [4.498, 8.882, 16.892], [7.478, 1.827, 17.847], [2.517, 9.291, 14.162], [6.63, 10.034, 19.067], [3.761, 10.221, 15.478], [0.609, 2.367, 17.414], [1.628, 7.496, 15.036], [9.168, 10.392, 18.054], [0.188, 0.727, 15.179], [0.999, 7.517, 12.108]]}, "structure_after_r2SCAN": {"cell_angstrom": [10.5, 10.5, 29.0], "elements": "Si O O O O O Si O O O O O Si Si O Si O O O Si O O O Si O Si Si Si O O Si Si O Si Si Si O O O Si Si O Si O O Si O O O O O Si O Si O O O O Si O Si O Si O O O O O O O O O O O O O O O Hf Hf O O O O O Hf Hf Hf Hf O O O O O O O Hf O Hf Hf O Hf O Hf Hf O O O O O Hf O O O O O O Hf O O O Hf O O Hf Hf O Hf O O Hf O Hf Hf O Hf O O O O O O Hf Hf O La La O La O O La O La O O La O O Zr O Zr O O O", "tags": "110111110011111110000100100001110110001000001000001010101010001011100111111222121221212111212211212222212221112112122112121111122212212211122211111111111111111111111", "positions_angstrom": [[10.2, 1.496, 11.478], [0.898, 4.713, 12.819], [5.498, 1.942, 7.58], [8.465, 7.744, 10.721], [10.404, -0.098, 11.305], [3.81, 7.246, 9.931], [2.471, 6.616, 9.264], [5.367, 4.523, 12.783], [8.62, 5.064, 6.48], [3.021, 6.167, 7.787], [3.664, 0.876, 12.324], [8.738, 1.605, 12.118], [4.881, 8.35, 10.336], [6.892, 5.061, 12.802], [4.618, 5.116, 15.226], [6.418, 8.07, 13.172], [7.352, 5.364, 11.29], [2.45, 4.68, 5.578], [6.457, 4.384, 7.809], [3.416, 8.642, 6.041], [3.221, 0.674, 7.22], [8.339, 5.847, 8.935], [1.993, 8.897, 6.837], [6.089, 3.212, 6.758], [5.338, 8.229, 14.333], [8.752, 9.887, 7.102], [2.376, 6.126, 6.272], [6.188, 8.374, 7.592], [5.011, 3.895, 5.754], [3.963, 1.634, 9.708], [0.888, 5.866, 11.604], [4.506, 0.734, 10.991], [9.232, 0.253, 5.803], [8.522, 6.175, 10.5], [1.038, 1.221, 15.217], [0.744, 7.982, 7.364], [3.233, 3.182, 7.573], [9.786, 8.64, 7.275], [1.198, 7.615, 8.905], [7.53, 5.58, 7.596], [8.826, 3.444, 6.382], [0.48, 1.343, 7.42], [0.002, 1.269, 5.861], [3.533, 9.895, 5.011], [1.935, 5.555, 10.359], [3.462, 3.5, 5.974], [7.404, 2.807, 5.91], [4.726, 8.61, 6.975], [8.807, 0.345, 8.422], [3.287, 2.171, 5.067], [5.723, 8.082, 11.684], [3.953, 1.818, 8.122], [0.87, 2.755, 14.6], [2.821, 0.724, 5.614], [3.139, 3.459, 13.48], [9.991, 2.781, 5.454], [6.096, 0.752, 11.223], [9.069, 2.975, 7.924], [4.051, 4.809, 13.735], [6.768, 6.92, 7.174], [9.789, 1.638, 8.481], [0.836, 6.633, 6.434], [1.559, 3.274, 13.217], [7.237, 9.408, 6.928], [4.029, 9.708, 10.451], [10.225, 2.018, 9.946], [1.059, 2.176, 12.105], [3.229, 7.18, 5.36], [1.272, 0.677, 5.1], [9.944, 5.593, 10.957], [7.425, 7.972, 16.069], [6.061, 8.574, 9.201], [0.603, 1.336, 19.298], [8.62, 4.57, 19.871], [8.582, 3.054, 17.69], [9.793, 4.572, 23.445], [1.736, 4.578, 23.484], [7.304, 2.83, 21.676], [2.096, 0.973, 17.909], [0.588, -0.678, 23.065], [8.92, 6.193, 17.799], [9.831, 2.821, 21.487], [1.738, 8.071, 23.484], [7.164, 5.168, 16.14], [4.538, 4.584, 23.426], [10.016, -0.494, 19.329], [3.169, 8.076, 21.95], [9.69, 2.768, 19.346], [2.103, 4.758, 17.671], [3.734, 8.067, 19.716], [4.54, 1.083, 23.428], [1.315, 9.513, 18.616], [9.83, 6.324, 21.488], [4.579, 6.328, 21.467], [3.579, 6.089, 17.737], [8.151, 0.926, 15.227], [8.421, 4.579, 21.972], [1.294, 6.644, 18.615], [8.421, 1.08, 21.972], [0.589, 6.324, 23.066], [7.306, 6.331, 21.676], [5.829, -0.668, 23.059], [4.538, 8.081, 23.424], [2.566, 8.056, 17.768], [0.59, 2.823, 23.066], [2.05, -0.676, 21.666], [4.578, 2.827, 21.471], [3.134, 6.058, 13.407], [10.092, 6.987, 14.531], [3.313, 4.6, 19.821], [5.831, 2.83, 23.059], [7.813, 4.038, 13.609], [6.206, 6.554, 18.091], [6.978, 4.581, 23.489], [5.786, 1.222, 19.38], [2.053, 2.827, 21.669], [9.794, 8.08, 23.444], [7.765, 7.99, 18.01], [2.952, 2.872, 17.832], [1.74, 1.073, 23.484], [1.5, 8.22, 16.151], [5.831, 6.331, 23.056], [5.844, 3.082, 17.596], [0.476, 4.259, 18.799], [4.656, 6.138, 19.404], [7.198, 4.535, 18.04], [8.628, 1.022, 19.791], [3.17, 1.076, 21.952], [6.981, 1.083, 23.494], [7.303, -0.667, 21.678], [4.609, 2.86, 19.228], [6.978, 8.083, 23.49], [3.169, 4.579, 21.952], [4.748, -0.47, 19.404], [2.05, 6.326, 21.665], [8.421, 8.082, 21.97], [9.029, 8.042, 19.766], [2.547, 0.782, 15.69], [3.295, 1.091, 19.793], [4.577, -0.67, 21.471], [9.798, 1.073, 23.44], [9.829, -0.68, 21.485], [10.07, 6.095, 19.379], [5.745, 6.712, 15.823], [7.573, 9.196, 13.197], [9.219, 9.333, 15.124], [9.333, 5.003, 15.267], [5.864, 4.518, 19.644], [6.844, 1.656, 13.629], [6.911, 6.533, 13.571], [5.487, 0.477, 15.346], [8.072, 9.868, 10.926], [3.65, -0.428, 17.674], [1.95, 9.744, 12.201], [1.347, 5.301, 15.93], [4.29, 8.023, 16.51], [7.149, 1.03, 17.307], [2.742, 8.768, 13.99], [6.389, 9.29, 18.596], [3.977, 9.723, 15.381], [0.398, 1.282, 16.705], [1.64, 6.993, 14.497], [9.005, 9.617, 17.603], [0.496, 0.186, 14.084], [1.137, 7.303, 12.304]]}, "run_times": ["melt and quench of 2 cells with the learned potential PET-MAD, 64 runs (165 atoms): 2,070 to 5,464 s each on 4 vCPUs (AMD EPYC, Intel Xeon).", "r²SCAN relaxation, 128 runs (165 atoms): 116 to 907 s each on 16 vCPUs (AMD EPYC, Intel Xeon).", "HSE06 single point, 4 runs (165 atoms): 551 to 879 s each on 16 vCPUs (AMD EPYC, Intel Xeon)."]}